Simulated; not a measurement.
{"formula": "Tl4Pu3ZrS8", "space_group": "R-3m", "property": "electric field gradients and quadrupole couplings", "method": {"name": "r²SCAN+rVV10", "program": "dft", "known_error": "In our tests on 74 crystals, none a known magnet or with a U, 83 quadrupole couplings lay typically 10% from the measured ones, but small ones can be far off, and in four salts with nearly degenerate d orbitals Fe's Mössbauer splittings were mostly 1.6 to 3 times too large."}, "notes": ["The gradients are for atoms at rest. Vzz is the tensor's principal value of largest size. A coupling is the size of eQVzz/h, for the isotope's tabulated quadrupole moment Q (Stone, IAEA, INDC(NDS)-0833, 2021). A site's number counts its element's sites in the structure's order.", "Spin–orbit coupling is left out, which can move the gradients at and beside Tl and Pu. In our tests it moved some heavy elements' by next to nothing, and Bi's in Bi₂Se₃ by over half.", "We haven't compared a gradient at Tl1 and Tl2 with measurement, so the known error doesn't cover it.", "The gradients are those of the magnetic state, whose order, uneven filling of the orbitals or slight distortion can give a site a gradient or an asymmetry that the structure's symmetry forbids. Where it makes a site's atoms differ, the largest is given. An NQR line leaves out the hyperfine field of that order, which would split it.", "The remaining notes are on the crystal's structure and ground state.", "A partly filled 5f shell has several states in r²SCAN, and a calculation can end in one that is up to 0.1 eV per atom above the lowest, with another gap and another ranking of the magnetic orders. In our tests, r²SCAN's volumes for metals with moments on plutonium ran from 6% too small to 10% too large.", "The ground state's moments on plutonium are the spins alone, without the orbital moments that spin–orbit coupling brings. The real moments on plutonium, and their order, may be quite different, and in many such metals they vanish.", "DFT can miss strong correlation in the 5f bands of plutonium, so the real states at the Fermi level may be quite different.", "r²SCAN+rVV10 can give a metal moments that are too large, or that the real one lacks, and can choose the wrong order."], "caution": "Some of these results are doubtful; see the notes after them.", "structure": {"cell": {"a": 8.04, "c": 22.186}, "sites": [["Tl", "3a", 0, 0, 0], ["Tl", "9e", 0.5, 0, 0], ["Pu", "9d", 0.5, 0, 0.5], ["Zr", "3b", 0, 0, 0.5], ["S", "6c", 0, 0, 0.2356], ["S", "18h", 0.1557, 0.8443, 0.5658]], "relaxed_in": "r²SCAN+rVV10", "starting_structure": "a calculated one from the Alexandria database"}, "values": {"sites": {"Tl1": {"Vzz_1e21_V_per_m2": -5.53, "asymmetry": 0.0}, "Tl2": {"Vzz_1e21_V_per_m2": -6.66, "asymmetry": 0.33}, "Pu": {"Vzz_1e21_V_per_m2": null}, "Zr": {"Vzz_1e21_V_per_m2": -0.71, "asymmetry": 0.0, "isotope": "91Zr", "quadrupole_coupling_size_MHz": 3.03, "highest_NQR_line_MHz": 0.91}, "S1": {"Vzz_1e21_V_per_m2": 1.77, "asymmetry": 0.0, "Vzz_axis": "along c", "isotope": "33S", "quadrupole_coupling_size_MHz": 2.98, "highest_NQR_line_MHz": 1.49}, "S2": {"Vzz_1e21_V_per_m2": 1.82, "asymmetry": 0.84, "Vzz_axis": "at 25° to its shortest bond (to Zr)", "isotope": "33S", "quadrupole_coupling_size_MHz": 3.05, "highest_NQR_line_MHz": 1.7}}}, "ground_state": {"method": "r²SCAN+rVV10", "program": "dft", "energy_above_hull_meV_per_atom": 36, "magnetic_order": "antiferromagnetic", "kind_of_order_is_decided_in_this_method": false}, "notes_on_the_results": {"notes": ["In 10²¹ V/m², Vzz comes out as +17.6 (asymmetry 0.15) at Pu. That isn't given as a value, since the f shell may be partly filled, and this calculation can't be relied on for which of its orbitals are filled.", "By Löwdin's projections, S1's p orbital along the axis of Vzz holds 1.50 electrons, and the two across it 1.53 each on average; S2's p orbital along the axis of Vzz holds 1.52 electrons, and the two across it 1.55 each on average. These counts move charge from anions to cations, so they compare only between sites with like neighbours, and to about 0.03 electron. In our tests an imbalance of under 0.2 electron followed the gradient poorly.", "At Tl1, Tl2 and Zr, a coarser mesh of k-points may change the gradient by up to a quarter, or by 0.04 × 10²¹ V/m² where it is small.", "Where the asymmetry is near 1, Vzz's sign and axis say little.", "The remaining notes are on the crystal's structure and ground state.", "The magnetic order is undecided, since the lowest states are too close to rank with confidence."]}, "run_times": {"this_property": ["r²SCAN+rVV10 single point with electric field gradients, 2 runs (32 atoms, spin-polarised): 1.9 min (75 k-points) and 2.7 min (196 k-points) on 16 vCPUs (Intel Xeon).", "r²SCAN+rVV10 single point (32 atoms, 392 k-points, spin-polarised): 5.8 min on 16 vCPUs (Intel Xeon).", "Together these used 2.8 vCPU-hours."]}}